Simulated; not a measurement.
{"formula": "SrSn", "space_group": "Cmcm", "property": "electron–phonon coupling and superconductivity", "method": {"name": "Harmonic phonons and their coupling to the electrons by linear response in r²SCAN, without spin–orbit coupling, and then the isotropic Eliashberg equations, with an assumed μ* of 0.13, the conventional value (arXiv:cond-mat/9604124), which we take at the phonons' root mean square energy", "program": "dft", "known_error": "In our tests on 39 superconductors it gave 0.3 to 5.5 times the measured transition temperature, and typically 1.3 times, on 20 its λ was typically 1.5 times the value inferred from experiment, and a few metals that hardly superconduct, or don't, got transitions of up to 12 K."}, "notes": ["The mesh of phonons stands for a supercell 12 Å wide. The electrons' smearing of 0.4 eV, with which the phonons were calculated, can hide a weak charge-density wave. For the sums over the Fermi surface, the phonons and their coupling were interpolated onto a much denser mesh.", "A transition temperature of zero means that none was found down to 0.1 K."], "caution": "Some of these results are doubtful; see the notes after them.", "structure": {"cell": {"a": 5.095, "b": 12.083, "c": 4.533}, "sites": [["Sr", "4c", 0, 0.135, 0.25], ["Sn", "4c", 0, 0.4212, 0.25]], "relaxed_in": "r²SCAN", "starting_structure": "a measured one from the Crystallography Open Database"}, "values": {"electron_phonon_coupling_lambda": 0.25, "lambda_by_the_element_that_moves": {"Sr": 0.11, "Sn": 0.14}, "three_lowest_branches_share_of_lambda_percent": 34, "most_strongly_coupled_share_of_the_zone_that_gives_half_of_lambda_percent": 26, "superconducting_temperature_K": 0.0, "superconducting_temperature_at_other_mu_star_K": {"0.10": 0, "0.16": 0}, "superconducting_temperature_anisotropic_K": 0.0, "sommerfeld_coefficient_with_phonon_enhancement_mJ_per_K2_per_mol_of_formula_units": 2.0, "states_of_both_spins_at_fermi_level_per_eV_per_atom": 0.34, "plasma_energy_eV": 2.5, "root_mean_square_fermi_speed_1e6_m_per_s": 0.5, "coupling_weighted_logarithmic_mean_phonon_energy_meV": 10, "coupling_weighted_root_mean_square_phonon_energy_meV": 12, "lambda_times_mean_square_phonon_energy_meV2": 37, "phonon_energy_below_which_half_of_lambda_lies_meV": 11, "highest_phonon_energy_meV": 19}, "ground_state": {"method": "r²SCAN", "program": "dft", "energy_above_hull_meV_per_atom": 0, "magnetic_order": "none"}, "notes_on_the_results": {"notes": ["The density of states is averaged over much less than 0.1 eV, and a mean over that range differs from it.", "With an eighth of the points on the mesh for the Fermi surface, λ comes out 9% lower. That is usually mostly the coarser mesh's own error, and no error bar. The full mesh's density of states is within 3% of the converged one. The phonons' own mesh wasn't refined. The phonons were calculated directly at none of the wavevectors that would double the primitive cell, so an instability there could be missed."]}, "run_times": {"this_property": ["r²SCAN single point (4 atoms, 75 k-points): 6 s on 4 vCPUs (AMD EPYC).", "r²SCAN relaxation (4 atoms, 256 k-points, 4 steps): 9 s on 4 vCPUs (AMD EPYC).", "r²SCAN relaxation (4 atoms, 1,600 k-points, 5 steps): 16 s on 16 vCPUs (AMD EPYC).", "r²SCAN DFPT electron–phonon coupling with its ground state, Boltzmann resistivity and Eliashberg equations (4 atoms, 405 k-points, 15-point q-mesh, 7,680-point fine k- and q-mesh): 9.0 min on 60 vCPUs (AMD EPYC).", "Together these used 9.1 vCPU-hours."]}}